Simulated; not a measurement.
{"formula": "KInW2O8", "space_group": "P-3m1", "property": "Bader charges", "method": {"name": "r²SCAN, with Bader's analysis of the density", "program": "our DFT code", "known_error": "In our tests on over 100 crystals, our DFT code's and VASP's mean charges of an element differed by 0.01 e in the median, and by about 0.3 e at most, in perchlorates, where our DFT code's match a calculation with all the electrons."}, "notes": ["Sites are numbered by element in the order of the structure's list, and are given only where an element's atoms differ by 0.05 e or more.", "A Bader charge is not an oxidation state: in a salt it's usually smaller, and in an alloy it also counts how the atoms share the space.", "Our own script averages the atoms' charges, and gives any maximum of the density on a bond between two like atoms of a non-metal or metalloid to those atoms.", "The values leave out spin–orbit coupling.", "The remaining notes are on the crystal's structure and ground state.", "A real form can lie above another if it is made at high pressure or temperature. DFT can also misrank two forms, as r²SCAN puts rutile above anatase, and hcp Co above bcc.", "In a wide-gap oxide of Ti, V, Nb, Ta, Mo or W, the gap in r²SCAN is typically 0 to 15% below the measured edge of absorption, by our tests."], "caution": "The crystal's structure or ground state is in some doubt; see the notes after the results.", "values": {"mean_charges_e": {"K": 0.89, "In": 2.15, "W": 2.97, "O": -1.12}, "charges_of_unlike_sites_e": {"O1": -1.03, "O2": -1.16}, "mean_basin_volumes_Å3": {"K": 19.8, "In": 11.3, "W": 11.9, "O": 18.8}}, "structure": {"cell": {"a": 5.853, "c": 7.198}, "sites": [["K", "1a", 0, 0, 0], ["In", "1b", 0, 0, 0.5], ["W", "2d", "1/3", "2/3", 0.2409], ["O", "2d", "1/3", "2/3", 0.9996], ["O", "6i", 0.1659, 0.8341, 0.3187]], "relaxed_in": "r²SCAN", "starting_structure": "a measured one from the Crystallography Open Database"}, "ground_state": {"method": "r²SCAN", "program": "our DFT code", "energy_above_hull_meV_per_atom": 34, "magnetic_order": "none"}, "notes_on_the_results": {"notes": ["The basins leave out 4% of the cell, where the density is under 0.001 electrons per bohr³.", "The remaining notes are on the crystal's structure and ground state.", "The crystal's relaxation began in space group P-3c1 with 24 atoms in the primitive cell, and ended within 0.03 Å of the higher symmetry of space group P-3m1.", "The crystal lies 34 meV per atom above another structure of this formula, one built by analogy in space group C2/c."]}, "run_times": {"this_property": ["Our DFT code, r²SCAN single point with Bader charges (12 atoms, 243 k-points): 12 s on 4 vCPUs (AMD EPYC)."]}}